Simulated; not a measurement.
{"step": "Rh(Me-amd)(CO)2* + O* → Rh(Me-amd)(CO)* + CO2*", "abbreviations": {"Me-amd": "N,N'-dimethylacetamidinate, C4H9N2"}, "face": "Rh(111)", "about": "Part of a network of reactions for the thermal atomic layer deposition of Rh on itself. The slab was cut from the crystal at rev-vdW-DF2's lattice (a = 3.811 Å), and is 6.6 Å thick, with its lowest 50% of atoms held. In rev-vdW-DF2's tests of this slab with Cl, CO and an adatom, a finer k-mesh than the energies' moved an energy of adsorption by up to 0.01 eV (0.6%), a wider cell (where the site was the same) by 0.04 eV (2.1%), and more held layers by 0.06 eV (3.0%), where the percentages are of those energies' mean size. The clean slab has no moment in rev-vdW-DF2, but r²SCAN+rVV10 has a magnetic state that is 3 meV an atom lower, which isn't used.", "method": "Plane-wave PAW DFT in our DFT code. rev-vdW-DF2 made the structures and vibrations, from starts that learned potentials proposed, and r²SCAN+rVV10, optB88-vdW and RPBE are single points on those structures. optB88-vdW is close kin to rev-vdW-DF2, so their agreement shows little, and RPBE has no dispersion, so it binds large fragments too weakly. A star marks what is adsorbed. Each fragment is alone in its cell on a clean face, where a film that grows is crowded and rough. Energies are electronic, with no zero-point energy unless they say so. The slab is Rh100, with its lowest 50 atoms held, in a cell of 1.57 nm² by 25 Å, with a dipole correction. Its k-mesh is 2×2 shifted for structures and 3×3 for energies, which are extrapolated from a Gaussian smearing of 0.2 eV. Each energy had a search for lower electronic states. rev-vdW-DF2's also tested for a magnet, and the other methods have spin only where it found one. Wavenumbers are with the slab held still, so by the reduced mass the stretch of a bond to one of its atoms is too low, by up to about half where that atom is much the lighter. Reactants and products are each at their lowest found, and apart, from runs that aren't among those timed here. For a metal complex that any cycle doses, a whole silane, H2, O2, O3 and N2O, that is only among the forms in which it lands from the gas. Atoms count as bonded within 1.22 times the sum of their covalent radii plus 0.1 Å, and hollows of different stacking aren't told apart.", "search": "The learned potential PET-MAD began 36 scans and 80 guesses with the bonds half made, and refined the lowest, which it also tried at 24 other places. Another learned potential climbed from 32 copies of the lowest tops. DFT tried 2 of the lowest paths, and a lower one may exist. Moves between sites and conformers are taken to be faster than the step. One calculator jumped between all these structures, which is the likely cause of any warning on its trajectory's energy.", "known_errors": ["Against 15 barriers of small molecules on Ru, Rh, Ir and NiAl, derived from measurements (three are those of functionals that match molecular beams, one of them RPBE), the mean absolute error was 0.41 eV (46% of the mean size) in rev-vdW-DF2, 0.50 (55%) in r²SCAN+rVV10, 0.35 (39%) in optB88-vdW and 0.16 (18%) in RPBE. On average rev-vdW-DF2 put the 7 from the gas 0.56 eV (77%) too low, the 5 splittings on the surface 0.29 eV (31%) too low and the 3 recombinations 0.28 eV (22%) too high. In rev-vdW-DF2, 29 differences between them of over 0.2 eV (0.87 on average) were 58% off, and 86% had the right sign. So rev-vdW-DF2 missed our pass mark (0.2 eV and 25%, with differences under 50% off and 85% right in sign). RPBE met it. Trends between faces are barely tested. No measured case had a halogen, a precursor or a large ligand, or was on Mo or a silicide.", "In all 26 whole reactions that were checked against tabulated enthalpies (of metal halides, carbonyls and RuO₄), all four methods put the way from the gaseous precursor to the film too far uphill, by a mean 1.6 to 1.9 eV a molecule (47% to 57% of the mean size). Their spread doesn't show this error, and how it's shared among the steps is unknown.", "A random 162 steps were searched again on PET-MAD alone, about three times as hard and from another seed. In rev-vdW-DF2 its top was over 0.1 eV lower (about 14% of a typical barrier) in 24, and that much higher in 11. Only 10 of the lower ones were converged saddles that lead to the products, and those were at most 0.5 eV lower.", "As a test of the program alone, VASP made r²SCAN+rVV10 single points on the same structures for 1099 steps of smaller fragments without spin. Its barriers differed from our DFT code's by a mean 0.004 eV (0.6% of their mean size), and by at most 0.03."], "outcome": "The top is a saddle that was converged on DFT's forces, with a negative curvature along its mode. DFT relaxations from its two sides gave the structures before and after it. Those could stop at 0.05 eV/Å, so either may be a shelf and no true minimum. It's the highest point of a path of several stages, not all of which DFT followed.", "top_above_the_reactants_eV": {"rev-vdW-DF2": 1.62, "r²SCAN+rVV10": 1.78, "optB88-vdW": 1.55, "RPBE": 1.45, "range": "0.33 eV, 21% of their mean size (0.23 eV without RPBE)"}, "reaction_energy_eV": {"r²SCAN+rVV10": 0.71, "optB88-vdW": 0.4, "RPBE": -0.21, "signs": "differ, but only by RPBE's"}, "rates": {"about": "By transition-state theory, at kT/h over the highest in free energy of the top and the two sides, with no tunnelling, diffusion or count of equivalent paths. Where two fragments meet, a constant is per site, and is to be multiplied by both coverages. The adsorbate's atoms vibrate harmonically on a rigid slab, with imaginary modes and those under 50 cm⁻¹ raised to that, which understates the entropy of what is loosely bound.", "°C": [200, 300, 400], "forward": {"rev-vdW-DF2_zero_point_change_to_the_top_eV": -0.03, "rev-vdW-DF2_prefactor_over_the_top_at_300_°C_per_s": "4.2e+13", "log10_rate_constant_per_s": {"rev-vdW-DF2": [-3.4, -0.4, 1.7], "r²SCAN+rVV10": [-5.1, -1.8, 0.6], "optB88-vdW": [-2.7, 0.2, 2.2], "RPBE": [-1.6, 1.1, 3.0], "range": [3.5, 2.9, 2.4], "range_without_RPBE": [2.4, 2.0, 1.6]}}, "backward": {"rev-vdW-DF2_zero_point_change_to_the_top_eV": -0.09, "rev-vdW-DF2_prefactor_over_the_top_at_300_°C_per_s": "1.5e+11", "log10_rate_constant_per_s": {"rev-vdW-DF2": [0.4, 2.3, 3.6], "r²SCAN+rVV10": [0.7, 2.6, 3.9], "optB88-vdW": [-0.2, 1.8, 3.2], "RPBE": [-5.6, -2.7, -0.6], "range": [6.3, 5.3, 4.5], "range_without_RPBE": [0.9, 0.8, 0.7]}}}, "in_rev-vdW-DF2": {"apart": {"Rh(Me-amd)(CO)2*": "Rh to 3 Rh; N to 1 Rh; C to 3 Rh; C to 1 Rh", "O*": "O to 3 Rh", "Rh(Me-amd)(CO)*": "Rh to 3 Rh; N to 1 Rh (×2); C to 1 Rh", "CO2*": "no bond to the slab"}, "along_the_path": {"before": {"eV_against_the_top_on_the_structures_mesh": -1.46, "parting_Rh1–C17_Å": 2.05, "forming_C17–O21_Å": 3.43, "bonded": "Rh to 3 Rh; N to 1 Rh; C to 1 Rh (×2); O to 3 Rh"}, "top": {"eV_against_the_top_on_the_structures_mesh": 0.0, "parting_Rh1–C17_Å": 3.16, "forming_C17–O21_Å": 1.82, "bonded": "Rh to 4 Rh; N to 1 Rh; C to 1 Rh (×2); O to 2 Rh"}, "after": {"eV_against_the_top_on_the_structures_mesh": -1.4, "parting_Rh1–C17_Å": 2.95, "forming_C17–O21_Å": 1.28, "bonded": "Rh to 2 Rh; N to 1 Rh; C to 1 Rh (×2); O to 1 Rh"}}, "at_the_top": {"bonds_to_the_slab_Å": {"Rh1–Rh(s)": [2.55, 2.6, 3.05, 3.14], "N6–Rh(s)": [2.14], "C17–Rh(s)": [1.93], "C19–Rh(s)": [1.95], "O21–Rh(s)": [2.02, 2.03]}, "own_bonds_Å": {"Rh1–N6": 2.04, "C2–N6": 1.48, "N6–C7": 1.43, "C7–C8": 1.49, "Rh1–N12": 2.09, "C7–N12": 1.3, "N12–C13": 1.44, "C17–O18": 1.18, "Rh1–C19": 2.0, "C19–O20": 1.18}, "bader_charge_e": -0.66, "bader_charges_e": {"Rh1": 0.53, "C2": 0.3, "N6": -0.9, "C7": 0.94, "C8": 0.01, "N12": -1.14, "C13": 0.34, "C17": 1.05, "O18": -1.13, "C19": 0.8, "O20": -1.09, "O21": -0.74}, "work_function_eV": {"clean": 5.42, "with_it": 4.65}, "d_band_centre_of_the_bonded_atoms_when_clean_eV": -1.77, "largest_move_of_a_slab_atom_Å": 0.2, "wavenumbers_cm-1": "457i 46 48 56 70 90 91 100 104 125 140 154 169 198 217 233 240 263 280 297 303 331 360 403 410 424 431 453 530 560 569 598 761 902 983 1011 1071 1077 1104 1110 1139 1231 1346 1372 1381 1394 1404 1407 1417 1418 1440 1601 1786 1828 2840 2903 2926 2974 2976 2984 2999 3027 3035", "structure_Å": "Rh1 0.00 0.00 2.20; C2 -2.89 -0.44 3.08; H3 -2.58 -0.26 4.12; H4 -3.75 -1.13 3.06; H5 -3.20 0.51 2.62; N6 -1.77 -1.00 2.29; C7 -1.17 -2.15 2.89; C8 -1.97 -3.31 3.38; H9 -2.88 -3.42 2.78; H10 -1.40 -4.25 3.30; H11 -2.25 -3.16 4.43; N12 0.10 -1.92 3.02; C13 1.10 -2.84 3.51; H14 1.71 -3.19 2.65; H15 0.66 -3.71 4.02; H16 1.77 -2.31 4.20; C17 2.68 1.66 1.99; O18 2.57 1.55 3.15; C19 -0.72 1.86 2.05; O20 -1.01 2.62 2.91; O21 4.19 2.60 1.56; Rh(s) -2.04 -1.02 0.17; Rh(s) 0.70 -1.02 -0.03; Rh(s) -0.69 1.44 0.14; Rh(s) 2.03 1.32 0.20; Rh(s) 4.74 1.35 0.05; Rh(s) 3.39 3.70 0.06"}}, "notes": ["Whatever has over nine atoms other than H is in a wider cell than the rest. Each energy is taken against its own cell's clean slab."], "notes_on_the_results": {"doubts": ["Rh(Me-amd)(CO)2* has a ligand that touches its Rh only by another atom than the usual C, which is 2.60 Å away."]}, "run_times": ["a search for a fragment's poses with the learned potential PET-MAD (120 atoms): 2,304 s on 16 vCPUs (AMD EPYC).", "a search for a step's saddles with the learned potential PET-MAD (121 atoms): 5,756 s on 16 vCPUs (AMD EPYC).", "rev-vdW-DF2 search for a saddle and its ends in our DFT code, with the learned potential PET-MAD choosing the steps (121 atoms): 2,000 s on 16 vCPUs (AMD EPYC).", "rev-vdW-DF2 relaxation of a slab in our DFT code (100 atoms): 59 s on 16 vCPUs (AMD EPYC).", "rev-vdW-DF2 single point on a slab in our DFT code, with a search for lower electronic states, 3 runs (100 to 121 atoms): 37 to 881 s each on 16 vCPUs (AMD EPYC).", "r²SCAN+rVV10 single point on a slab in our DFT code, with a search for lower electronic states, 2 runs (100 to 121 atoms): 352 to 727 s each on 16 vCPUs (AMD EPYC, Intel Xeon).", "optB88-vdW single point on a slab in our DFT code, with a search for lower electronic states, 2 runs (100 to 121 atoms): 75 to 457 s each on 16 vCPUs (AMD EPYC, Intel Xeon).", "RPBE single point on a slab in our DFT code, with a search for lower electronic states, 2 runs (100 to 121 atoms): 57 to 153 s each on 16 vCPUs (AMD EPYC, Intel Xeon).", "searches for saddles and their ends with a learned potential, and not DFT (121 atoms): 23 s on one shared H100.", "rev-vdW-DF2 force constants of an adsorbate by finite differences in our DFT code, 4 runs (121 atoms): 1,223 to 2,246 s each on 16 vCPUs (AMD EPYC, Intel Xeon)."]}